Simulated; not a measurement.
{"formula": "La3Mg2Au3Sn", "space_group": "Amm2", "property": "optical response and colour of a metal", "method": {"name": "r²SCAN", "program": "dft", "known_error": "In our tests on 21 metals, its reflectance near 633 nm missed the measured one by 4 percentage points in the median, but by 19 to 28 in copper, TiN and AuAl₂, and in an earlier test by 38 in VN."}, "notes": ["The spectrum is that of independent particles, without local fields or spin–orbit coupling. The free electrons' damping isn't calculated, but taken as 0.1 eV. The transitions between bands are smeared by 0.1 eV, and their lifetimes, which would smooth peaks and dips, are left out.", "A reflectance is a flat surface's at normal incidence, and the colour is that of its mirror reflection in daylight. They and ε are means over polarisations. The film is free-standing and has that mean ε, and the sunlight is AM1.5G. The sphere is far smaller than the wavelength, and a value for a range is a mean over photon energy.", "r²SCAN puts the filled d bands of Au too high, so any transitions from them begin too low, in a true metal by some tenths of an eV. r²SCAN misplaces the f levels of La, so the transitions from or to them are unreliable.", "The lowest plasmon is taken as the first energy at which ε₁ rises through zero with an ε₂ under 2, or under 5 if that zero is sharp. The strongest peak of energy loss can lie far higher. Over 8 eV ε₁ often grazes zero, so the plasmon can be many eV wide, and another zero could have counted. Its energy hasn't been tested against measurement."], "structure": {"cell": {"a": 4.36, "b": 13.253, "c": 7.892}, "sites": [["La", "2a", 0, 0, 0], ["La", "4d", 0, 0.2023, 0.3694], ["Mg", "4e", 0.5, 0.119, 0.6966], ["Au", "2a", 0, 0, 0.6049], ["Au", "4e", 0.5, 0.1722, 0.0642], ["Sn", "2b", 0.5, 0, 0.3395]], "relaxed_in": "r²SCAN", "starting_structure": "a guess, made by putting other elements into another crystal's structure, and relaxing or resizing it with learned potentials"}, "values": {"unscreened_plasma_energy_of_free_electrons_eV": 2.61, "least_unscreened_plasma_energy_over_polarisations_eV": 1.9, "polarisation_of_plasmon_and_onset": "along a", "lowest_plasmon_eV": 11.72, "interband_onset_eV": null, "reflectance_percent": {"450 nm": 53, "550 nm": 58, "633 nm": 57, "650 nm": 57}, "permittivity_at_633_nm": {"ε1": -3.2, "ε2": 21}, "interband_ε2": {"0.5 eV": 45, "0.75 eV": 37, "1 eV": 35, "1.25 eV": 33, "1.5 eV": 33, "2 eV": 20, "3 eV": 10, "5 eV": 6.9}, "plasmonic_quality_−ε1/ε2_at_633_nm": 0.16, "colour_CIELAB": {"L*": 80, "a*": -2, "b*": 3, "C*": 4}, "sunlight_absorbed_by_an_opaque_piece_percent": 42, "daylight_through_a_10_nm_film_percent": 23, "width_of_hyperbolic_range_eV": 0.0, "absorption_of_a_small_sphere_in_water_um2_per_um3": {"400 to 700 nm": 18, "700 to 1350 nm": 4.5}, "mean_interband_ε2_from_800_to_2500_nm": 36}, "ground_state": {"method": "r²SCAN", "program": "dft", "energy_above_hull_meV_per_atom": 0, "magnetic_order": "none"}, "notes_on_the_results": {"notes": ["The free electrons' plasma energy is 2.61 eV (3.5 along a, 1.9 along b and 2.2 along c). The plasmon is given for light polarised along a, where the crystal conducts best. That polarisation's ε₁ first rises through zero at 0.77 eV, but with an ε₂ of 29 that is too damped to count as a plasmon. The lowest zero that is sharp, or has little loss, is the plasmon at 11.72 eV.", "For light polarised along a, the ε₂ of the transitions between bands is already over 1 at 0.3 eV, the lowest energy that is looked at, so no onset is given. A clear window, in which it stays under 1 just above the plasmon, is looked for only where the plasmon lies under 5 eV.", "At 633 nm, depending on the polarisation, it reflects 52% along a, 59% along b and 59% along c, a contrast of 8 points by the unrounded values.", "The absorption of a small sphere of it in water has no strong, clear peak between 0.5 and 5 eV, but rises to 71 μm² per μm³ by 5 eV. The sphere's plasmon needs ε₁ near −3.5 and a small ε₂.", "From 3.43 eV to 4.17 eV, ε₁ is negative for one polarisation and positive for another, and that is the widest of several such stretches. But to count as hyperbolic it has to be larger in size than ε₂ in both, and no such range is 0.05 eV wide. Within that stretch it comes nearest at 3.80 eV, where ε is 2.9 + 7.5i along a, −0.52 + 7.5i along b and −3.0 + 6.8i along c."]}, "run_times": {"this_property": ["r²SCAN single point with independent-particle optics (9 atoms, 288 k-points, 72-point k-mesh for the optics, 164 bands, k·p interpolation between the k-points): 2.2 min on 4 vCPUs (AMD EPYC)."]}}